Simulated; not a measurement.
{"formula": "K", "space_group": "Im-3m", "property": "relaxed structure and ground state", "method": {"name": "r²SCAN+D4", "program": "dft", "in_general": "The crystal is relaxed with density functional theory in a plane-wave PAW code, using r²SCAN+D4, with spin. That is r²SCAN, a meta-GGA functional, with the D4 correction for dispersion forces. DFT starts from a learned potential's guess (PET-MAD or PET-OMat) where that lies near the starting structure, and from the starting structure too where the guess goes far. A few collinear magnetic orders are tried wherever a moment survives, and the relaxation keeps the starting symmetry unless such an order lowers it. All this is at 0 K, for perfectly ordered crystals, without zero-point energy, spin–orbit coupling or a Hubbard U. D4 adds an attraction between pairs of atoms, whose strength goes by their elements, their numbers of neighbours and their estimated charges, and a term for triples. For many elements the pairs' strength can change abruptly with the number of neighbours, which put steps of up to 40 meV per atom in the energies of their measured crystals as we scaled the cells. Such steps turned up with Be, Na, Mg, K, Ca, Cr, Mn, Fe, Co, Ni, Rb, Sr, Tc, Ru, Pd, In, Sn, Cs, Ba, Eu, Re, Os, Tl and Pb, though seldom with some of them. Smaller ones, of up to about 7 meV per atom, also turned up with some of the other elements, most often Mo and W."}, "notes": ["The dispersion term of r²SCAN+D4 can change abruptly with an atom's number of neighbours. As we scaled measured crystals' cells, this put steps of up to 12 meV per atom in the energies of some with K. We didn't check this crystal or its elements' references for such a step. One could make its cell and energy wrong."], "structure": {"cell": {"a": 5.326}, "sites": [["K", "2a", 0, 0, 0]], "relaxed_in": "r²SCAN+D4", "starting_structure": "a measured one from the Crystallography Open Database", "before_relaxation": {"space_group": "Im-3m", "cell": {"a": 5.247}, "sites": [["K", "2a", 0, 0, 0]]}}, "values": {"volume_Å3_per_atom": 75.55, "density_g_per_cm3": 0.86, "formation_energy_eV_per_atom": 0.0, "band_gap_eV": 0.0, "magnetic_order": "none"}, "measured": ["Measured at 78 K: a = 5.247 Å (Barrett, Acta Crystallographica, 1956; COD 9011007). The relaxed volume is 4.6% larger."], "notes_on_the_results": {"notes": ["Relaxed K: space group Im-3m, 1 atom in the primitive cell, 75.55 Å³ per atom, 0.86 g/cm³", "Neighbours: K has 8 K at 4.61 Å [cube].", "Formation energy: 0.000 eV per atom, from bcc K (space group Im-3m).", "Magnetism: no moments survive from a start with parallel spins. The first, coarse run had moments, which died in the relaxation.", "Band gap (r²SCAN+D4): none, so it is a metal. The density of states at the Fermi level, averaged over about 0.1 eV, is 0.72 per eV per atom."]}, "run_times": {"this_calculation": ["r²SCAN+D4 single point (1 atom, 5×5×5 k-mesh, spin-polarised): 3 s on 4 vCPUs (AMD EPYC).", "r²SCAN+D4 relaxation, 3 runs (1 atom, 4 steps): from 5 s to 9 s (both of those: 11×11×11 k-mesh, spin-polarised) on 4 vCPUs (AMD EPYC), summing to 19 s.", "r²SCAN+D4 single point with band energies (1 atom, 9×9×9 k-mesh, bands at 107 k-points): 4 s on 4 vCPUs (AMD EPYC).", "Together these used 1.7 vCPU-minutes."]}}